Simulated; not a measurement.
{"formula": "CsKAgBr3", "space_group": "P2_1/m", "property": "spin–orbit splittings at the band edges", "method": {"name": "r²SCAN with spin–orbit coupling", "program": "dft", "known_error": "In our tests on 11 semiconductors with no atom heavier than tellurium, r²SCAN's split-off energies were typically 5% under the measured ones (in Carrier and Wei, arXiv:cond-mat/0403409), while its gaps are usually too narrow, and its spin splittings have had only one test against measurement (Sakano et al., arXiv:1205.3005)."}, "notes": ["The bands, and so the gap, were made self-consistent with spin–orbit coupling, with no atom moved.", "The crystal has an inversion, which with time reversal keeps every level twofold, so no band's spins are split.", "The remaining notes are on the crystal's structure and ground state.", "r²SCAN+rVV10 puts Cu's and Ag's filled d levels too high, so such a compound's gap is typically 1 to 2 eV too narrow, and can close."], "structure": {"cell": {"a": 9.838, "b": 4.574, "c": 10.168, "beta": 105.54}, "sites": [["Cs", "2e", 0.2034, 0.25, 0.2364], ["K", "2e", 0.6647, 0.25, 0.1398], ["Ag", "2e", 0.0817, 0.25, 0.5935], ["Br", "2e", 0.0967, 0.25, 0.8588], ["Br", "2e", 0.5439, 0.25, 0.8144], ["Br", "2e", 0.7945, 0.25, 0.4732]], "relaxed_in": "r²SCAN+rVV10", "starting_structure": "a calculated one from the Alexandria database"}, "values": {"r²SCAN_gap_without_the_coupling_eV": 3.09, "r²SCAN_gap_with_the_coupling_eV": 3.0, "valence_top_at": "Γ", "conduction_bottom_at": "Γ", "valence_spin_splitting_meV": 0, "valence_spin_splitting_coefficient_α_eV_Å": 0, "conduction_spin_splitting_meV": 0, "conduction_spin_splitting_coefficient_α_eV_Å": 0}, "ground_state": {"method": "r²SCAN+rVV10", "program": "dft", "energy_above_hull_meV_per_atom": 39, "magnetic_order": "none"}, "notes_on_the_results": {"notes": ["Without the coupling, neither edge is a threefold level that lies clear of the other bands, so no split-off energy is given."]}, "run_times": {"this_property": ["r²SCAN single point, 2 runs (12 atoms): 21 s (30 k-points) and 41 s (80 k-points) on 4 vCPUs (Intel Xeon).", "r²SCAN single point with band energies (12 atoms, 30 k-points, bands at 64 k-points): 13 s on 16 vCPUs (Intel Xeon).", "r²SCAN single point with band energies (12 atoms, 30 k-points, bands at 10 k-points): 14 s on 4 vCPUs (Intel Xeon).", "r²SCAN+SOC single point with band energies (12 atoms, 30 k-points, with a search for the band edges over many further k-points): 21 s on 16 vCPUs (Intel Xeon).", "Together these used 14 vCPU-minutes."]}}